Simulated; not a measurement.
{"formula": "Sc6In2B", "space_group": "Fm-3m", "property": "electric field gradients and quadrupole couplings", "method": {"name": "r²SCAN", "program": "dft", "known_error": "In our tests on 74 crystals, 83 quadrupole couplings of various elements lay typically 10% from the measured ones, and within 25% four times in five, though small ones can be far off."}, "notes": ["The gradients are for atoms at rest. Vzz is the tensor's principal value of largest size. A coupling is the size of eQVzz/h, for the isotope's tabulated quadrupole moment Q (Stone, IAEA, INDC(NDS)-0833, 2021).", "Spin–orbit coupling is left out, which can move the gradients at and beside In. In our tests it moved some heavy elements' by next to nothing, and Bi's in Bi₂Se₃ by over half."], "structure": {"cell": {"a": 9.204}, "sites": [["Sc", "24e", 0.2482, 0, 0], ["In", "8c", 0.25, 0.25, 0.25], ["B", "4a", 0, 0, 0]], "relaxed_in": "r²SCAN", "starting_structure": "a calculated one from the Alexandria database"}, "values": {"sites": {"Sc": {"Vzz_1e21_V_per_m2": -5.52, "asymmetry": 0.0, "Vzz_axis": "along ⟨100⟩ (towards a neighbouring B)", "isotope": "45Sc", "quadrupole_coupling_size_MHz": 29.3, "highest_NQR_line_MHz": 6.29}, "In": {"Vzz_1e21_V_per_m2": 0.0}, "B": {"Vzz_1e21_V_per_m2": 0.0}}}, "ground_state": {"method": "r²SCAN", "program": "dft", "energy_above_hull_meV_per_atom": 0, "magnetic_order": "none"}, "notes_on_the_results": {"notes": ["Among the atoms of Sc, Vzz lies along 3 different directions."]}, "run_times": {"this_property": ["r²SCAN single point with electric field gradients, 2 runs (9 atoms): 10 s (1,024 k-points) and 17 s (13×13×13 k-mesh) on 4 vCPUs (AMD EPYC)."]}}